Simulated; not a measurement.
{"formula": "Tl6Ge2O7", "space_group": "P-3", "property": "Bader charges", "method": {"name": "r²SCAN, with Bader's analysis of the density", "program": "our DFT code", "known_error": "In our tests on over 100 crystals, our DFT code's and VASP's mean charges of an element differed by 0.01 e in the median, and by about 0.3 e at most, in perchlorates, where our DFT code's match a calculation with all the electrons."}, "notes": ["Sites are numbered by element in the order of the structure's list, and are given only where an element's atoms differ by 0.05 e or more.", "A Bader charge is not an oxidation state: in a salt it's usually smaller, and in an alloy it also counts how the atoms share the space.", "Our own script averages the atoms' charges, and gives any maximum of the density on a bond between two like atoms of a non-metal or metalloid to those atoms.", "The values leave out spin–orbit coupling.", "The remaining notes are on the crystal's structure and ground state.", "The gap in r²SCAN is typically 20 to 30% too narrow, by our tests.", "With spin–orbit coupling a gap in r²SCAN is usually too narrow, so it needn't be nearer the real one than the gap without."], "caution": "The crystal's structure or ground state is in some doubt; see the notes after the results.", "values": {"mean_charges_e": {"Tl": 0.69, "Ge": 2.43, "O": -1.29}, "charges_of_unlike_sites_e": {"O1": -1.38, "O2": -1.27, "O3": -1.27}, "mean_basin_volumes_Å3": {"Tl": 34.1, "Ge": 8.3, "O": 15.7}}, "structure": {"cell": {"a": 9.958, "c": 8.15}, "sites": [["Tl", "6g", 0.0426, 0.3542, 0.1204], ["Tl", "6g", 0.0397, 0.3602, 0.6323], ["Ge", "2d", "1/3", "2/3", 0.4043], ["Ge", "2d", "1/3", "2/3", 0.8424], ["O", "2d", "1/3", "2/3", 0.6232], ["O", "6g", 0.1393, 0.5438, 0.8943], ["O", "6g", 0.1396, 0.5424, 0.3513]], "relaxed_in": "r²SCAN", "starting_structure": "a calculated one from the Materials Cloud three-dimensional crystals database, as copied in the data set Massive Atomic Diversity"}, "ground_state": {"method": "r²SCAN", "program": "our DFT code", "energy_above_hull_meV_per_atom": 0, "magnetic_order": "none"}, "notes_on_the_results": {"notes": ["The basins leave out 5% of the cell, where the density is under 0.001 electrons per bohr³.", "The remaining notes are on the crystal's structure and ground state.", "The ground state's band edges weren't searched for again with spin–orbit coupling, so its gap with that may be too wide."]}, "run_times": {"this_property": ["Our DFT code, r²SCAN single point with Bader charges (30 atoms, 80 k-points): 22 s on 16 vCPUs (AMD EPYC)."]}}